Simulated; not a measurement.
{"formula": "Cu4Ga3AlSe8", "space_group": "P1", "property": "band gap under pressure", "method": {"name": "r²SCAN, from cells of slightly less and more volume with the shape and atoms relaxed, at 0 K", "program": "dft", "known_error": "In our tests of r²SCAN on nine mostly stiff crystals without moments, the gap's dE/d ln V was on average 1.0 eV from the measured one and its dE/dP 7 meV per GPa, though a soft crystal's error per GPa can be many times that."}, "notes": ["The remaining notes are on the crystal's structure and ground state.", "r²SCAN puts Cu's and Ag's filled d levels too high, so such a compound's gap is typically 0.6 to 1.1 eV too narrow, and can close."], "structure": {"cell": {"a": 5.605, "b": 6.813, "c": 10.452, "alpha": 89.42, "beta": 74.45, "gamma": 65.71}, "sites": [["Cu", "1a", 0, 0, 0], ["Cu", "1a", 0.1232, 0.1251, 0.6245], ["Cu", "1a", 0.4986, 0.4992, 0.4999], ["Cu", "1a", 0.6257, 0.624, 0.1252], ["Ga", "1a", 0.3736, 0.3749, 0.8749], ["Ga", "1a", 0.7487, 0.7499, 0.7501], ["Ga", "1a", 0.8751, 0.8743, 0.3748], ["Al", "1a", 0.2499, 0.2493, 0.2497], ["Se", "1a", 0.0655, 0.812, 0.5624], ["Se", "1a", 0.1893, 0.9377, 0.1865], ["Se", "1a", 0.3076, 0.0626, 0.812], ["Se", "1a", 0.435, 0.1882, 0.4369], ["Se", "1a", 0.5621, 0.3117, 0.0637], ["Se", "1a", 0.688, 0.4356, 0.6857], ["Se", "1a", 0.8131, 0.5594, 0.3124], ["Se", "1a", 0.9346, 0.6895, 0.9395]], "relaxed_in": "r²SCAN", "starting_structure": "a guess, made by putting other elements into another crystal's structure, and relaxing or resizing it with learned potentials"}, "values": {"gap_slope_with_pressure_meV_per_GPa": 66.7, "gap_slope_with_log_volume_eV": -4.69, "least_direct_gap_slope_with_log_volume_eV": null, "hydrostatic_bulk_modulus_GPa": 70.4}, "ground_state": {"method": "r²SCAN", "program": "dft", "energy_above_hull_meV_per_atom": 1, "band_gap_eV": 0.77, "magnetic_order": "none"}, "notes_on_the_results": {"notes": ["With 2% less and more volume (steps of 0.02 in ln V), and the shape and atoms relaxed, the pressure changes by +1.47 and −1.34 GPa, which is a bulk modulus of 70.4 GPa. Each 1% of volume changes a by 0.34%, b by 0.33% and c by 0.34%, and the angles too.", "The r²SCAN gap changes by +96 meV when squeezed and by −92 meV when stretched, so dE/d ln V is −4.69 eV and dE/dP is 66.7 meV per GPa.", "The least direct gap is given no slope, since the cell folds the bands of a smaller one."]}, "run_times": {"this_property": ["r²SCAN relaxation in a fixed cell, 9 runs (16 atoms, 126 k-points): from 63 s (2 steps) to 2.0 min (4 steps) on 16 vCPUs (AMD EPYC), summing to 13 min.", "r²SCAN single point with band energies, 3 runs (16 atoms): from 30 s (80 k-points, bands at 58 k-points) to 37 s (80 k-points, bands at 61 k-points) on 16 vCPUs (AMD EPYC), summing to 1.7 min.", "Together these used 4.0 vCPU-hours."]}}